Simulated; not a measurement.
{"formula": "Y4Al2P", "space_group": "C2/m", "property": "magnetic moments under pressure", "method": {"name": "r²SCAN, from cells of slightly less and more volume with the shape and atoms relaxed, at 0 K", "program": "dft", "known_error": "In our tests of r²SCAN on three strongly magnetic metals, the net moment's fall with pressure was within 12% of the measured one in two of them, but three times too small in YFe₂, and in 29 crystals whose d ln m/d ln V was 1 or more, another meta-GGA found no magnetic order in half, and typically differed by a factor of two in the rest."}, "caution": "The crystal's structure or ground state is in some doubt; see the notes after the results.", "values": {"log_moment_slope_with_log_volume": 0.04, "hydrostatic_bulk_modulus_GPa": 62.3}, "structure": {"cell": {"a": 12.103, "b": 4.152, "c": 8.711, "beta": 123.58}, "sites": [["Y", "4i", 0.0884, 0, 0.3667], ["Y", "4i", 0.3261, 0, 0.9178], ["Al", "4i", 0.3786, 0, 0.3431], ["P", "2a", 0, 0, 0]], "relaxed_in": "r²SCAN", "starting_structure": "a calculated one from the Alexandria database"}, "ground_state": {"method": "r²SCAN", "program": "dft", "energy_above_hull_meV_per_atom": 66, "magnetic_order": "ferromagnetic", "kind_of_order_is_decided_in_this_method": false}, "notes_on_the_results": {"notes": ["With 2% less and more volume (steps of 0.02 in ln V), and the shape and atoms relaxed, in the same magnetic order, the pressure changes by +1.29 and −1.20 GPa, which is a bulk modulus of 62.3 GPa. Each 1% of volume changes a by 0.57%, b by 0.21% and c by 0.33%, and the angles too.", "The integral of the spin density's size, which is 0.25 μB per atom, changes by +0.02% when squeezed and by +0.16% when stretched, so d ln m/d ln V is 0.04. The net moment changes by +0.002 and +0.002 μB per formula unit.", "The remaining notes are on the crystal's structure and ground state.", "The magnetic order is undecided, since a rougher run with opposed spins, which are slight within the atomic spheres, ended near or below parallel spins and wasn't followed up. DFT often gives a metal weak moments that the real one lacks, so this one's may not be real."]}, "run_times": {"this_property": ["r²SCAN relaxation in a fixed cell, 9 runs (7 atoms, 480 k-points, spin-polarised): from 12 s (1 step) to 83 s (3 steps) on 16 vCPUs, summing to 6.0 min."]}}